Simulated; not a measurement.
{"formula": "EuBr2F", "space_group": "P6_3/mmc", "property": "magnetic ground state among collinear orders", "method": {"name": "r²SCAN+rVV10", "program": "dft", "known_error": "On compounds whose moments are Eu's in our tests, it told rightly whether a magnet has a net moment or is an antiferromagnet in 40 of 65, gave a net moment to 25 of the 51 antiferromagnets, and gave moments to all 6 that have no magnetic order. Its competing phases and elements may have used any of our builds. Put on one zero, their energies agreed within 0.13 meV per atom in nine of ten, but about one magnetic run in fifty ended in another state."}, "notes": ["The moments are spins alone, and a site's is that within a sphere whose radius is about 0.4 of its atom's shortest bond.", "The polarisation is averaged over about 0.1 eV.", "r²SCAN can make the volume of a compound of divalent Eu 5% too small. It also binds trivalent Eu too weakly, by about 0.6 eV for each Eu atom beyond its usual error, in our test against measurement."], "caution": "Some of these results are doubtful; see the notes after them.", "values": {"magnetic_order": "ferromagnetic", "kind_of_order_is_decided_in_this_method": false, "net_moment_μB_per_formula_unit": 6.02, "magnetisation_T": 0.72, "site_moments_μB": {"Eu": 6.11, "Br": -0.12}, "spin_polarisation_at_fermi_level_percent": 85, "list_of_orders_from_another_structure_or_filling": [{"order": "spins opposed in 2/3 of the Eu–Eu pairs at 4.06 Å and all at 6.83 Å", "energy_meV_per_magnetic_atom": -54}, {"order": "spins opposed in 2/3 of the Eu–Eu pairs at 4.06 Å and none at 6.83 Å", "energy_meV_per_magnetic_atom": -52}, {"order": "spins opposed in 2/3 of the Eu–Eu pairs at 4.06 Å and half at 6.83 Å", "energy_meV_per_magnetic_atom": -45}, {"order": "spins opposed in none of the Eu–Eu pairs at 4.06 Å and half at 6.83 Å", "energy_meV_per_magnetic_atom": -33}, {"order": "parallel spins", "energy_meV_per_magnetic_atom": 0}]}, "structure": {"cell": {"a": 4.053, "c": 13.776}, "sites": [["Eu", "2b", 0, 0, 0.25], ["Br", "4f", "1/3", "2/3", 0.607], ["F", "2c", "1/3", "2/3", 0.25]], "relaxed_in": "r²SCAN+rVV10", "starting_structure": "a calculated one, made by putting other elements into a structure from the Materials Project or the Crystallography Open Database and relaxing it with the learned potential PET-OMat"}, "ground_state": {"method": "r²SCAN+rVV10", "program": "dft", "energy_above_hull_meV_per_atom": 41}, "notes_on_the_results": {"notes": ["By their coarse meshes of k-points, the list's energies can be several meV off.", "Its Eu has a moment of about 6 μB, which marks it as trivalent, or nearly so. The real trivalent ion has no moment in its ground state, since its orbital moment, which is left out here, cancels its spin. r²SCAN+rVV10 also puts its one empty majority-spin 4f level at or just above the Fermi level, which closes any real gap or makes it far too narrow.", "The magnetic order is undecided, since an order that lay near or below parallel spins in rougher runs has no final run on this structure. The values are for the lowest that has one.", "This is the lowest state found from 17 collinear starts. The list's distances and energies, per Eu, are from rougher runs with fewer k-points, on the structure to which parallel spins first relaxed. With the two compared states relaxed and with the full k-points, the best other state (spins opposed in none of the pairs at 4.06 Å and all at 6.83 Å) lies 4.9 meV per Eu higher. The list leaves out further states, from −5.3 up.", "Parallel spins gain 62 meV per Eu on leaving the crystal's symmetry, under which the electrons share a degenerate level's orbitals equally. That comes from filling some of those orbitals rather than others, together with the distortion, and mostly from the filling if the atoms hardly move.", "Spin–orbit coupling, which the search of orders leaves out, splits an f shell's levels by itself, so the real crystal may gain nothing by distorting.", "A distortion to a lower symmetry strains the crystal by up to 0.3% and shifts atoms by up to 0.05 Å, which is averaged out in the structure that is given. Before that averaging, Eu has 3 F (2 at 2.33 and 1 at 2.36 Å).", "Another order, which lay 5.1 meV per Eu below parallel spins in the rougher runs, has no final run on this state's structure. So their lead may be smaller.", "The list is from before parallel spins gained 62 meV per Eu, so its differences hold much of that gain, and aren't couplings of the spins.", "It isn't a half-metal: the minority spin has a gap of 4.20 eV, but the Fermi level lies 0.10 eV below it. r²SCAN puts europium's filled 4f states too high, which often closes a gap, and then makes its magnetic order and spin polarisation unreliable. In that functional the crystal's electrons nearly fill whole bands, so the real one may well be a semiconductor.", "r²SCAN+rVV10 can choose the wrong magnetic order in a metal."]}}